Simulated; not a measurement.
{"material": "amorphous Al₀.₈Dy₀.₂O₁.₅ on GaN", "family": "amorphous insulators on GaN and silicon carbide", "design": {"channel": "GaN", "host": "Al", "guest": "Dy", "share": 0.2, "nitrogen": 0}, "what": "one periodic stack of amorphous Al₀.₈Dy₀.₂O₁.₅ and GaN(0001), with two interfaces", "formula": "Al40Dy10Ga120H18N120O84", "method": "Quenched from the melt with the learned potential PET-MAD, and partly relaxed in r²SCAN (our DFT code) with the channel's inner planes held. The barriers use this stack's line-up, HSE06 edges for the channel, and dielectric-dependent PBE0 edges for the vibrating glass. The channel is two mirrored halves, whose backs are capped with hydrogen and face each other across a gap.", "check_against_measurements": {"summary": "Barriers for holes were compared with 18 photoemission values from three groups, mostly of simple oxides on GaN. A change of insulator within one group's values was 0.63 eV off, against 1.03 eV for predicting no change, but among the metal oxides alone it was hardly better than predicting no change. Barriers for electrons failed the same check (1.6 eV off, no better than no change), and oxynitrides, the interface's own dipole and the other properties are unchecked.", "properties": {"barrier for holes": {"bar": "missed, with an error in a change of 0.63 eV, where 0.5 was allowed and predicting no change gives 1.03", "least_change_taken_as_resolved": "0.65 eV"}}, "failed": {"barrier for electrons": "an error in a change of 1.63 eV, against a bar of 0.50 and 1.60 for predicting no change"}}, "known_limit": "Against 12 measured cases on GaN and SiC, ten of this method's conduction edges were within about 0.8 eV, as often high as low. MgO's was about 3 eV too low, and that of an oxide of Al and Ti 1.5 eV too high. So a change in the barrier for electrons between insulators was no better than predicting none. Where our DFT code holds a lanthanide's 4f shell in the core, it uses pslibrary's PAW files with an added f projector. That projector was set by agreement with VASP, so a repeat in VASP isn't wholly independent.", "caveats": ["The learned potential treated Dy as Y. DFT has Dy with its 4f shell in the core, so the edges leave out any 4f levels.", "By our own rule, a cell is partly crystallised if its cations' strongest Bragg peak is over half a perfect crystal's. Glassy ones have 0.15 to 0.4 of it, and some lie between.", "The hybrid's gaps of these glasses can miss those of real films by about 2 eV either way. Silica's is 9.9 eV against a measured 8.9 (Afanas'ev and Stesmans, 2000), and MgO's barriers on GaN are 2.3 eV for holes and 0.1 for electrons, against a measured 1.2 and 2.8 (Supardan and colleagues, 2019)."], "against_photoemission": "This very pair wasn't compared. In the check's Al₂O₃ on GaN, the insulator's conduction edge over the channel's valence edge is 0.13 eV above the median of 3 series of measurements (whose values span 0.8 eV), and the barrier for holes is within 0.1 eV of the median of 2 series of measurements (whose values span 0.8 eV). This design may miss by another amount.", "quench_ps": 13.8, "partly_crystallised": false, "strongest_bragg_peak_of_the_cations": 0.259, "barriers_ev": {"electrons": 1.997, "holes": 1.671}, "r2scan_gap_at_one_k_point_ev": 2.318, "largest_force_left_ev_angstrom": 0.106, "structure_from_learned_potential": {"lattice_angstrom": [[9.567, 5.524, 0.0], [-9.567, 5.524, 0.0], [0.0, 0.0, 46.549]], "sites_fractional": [["Ga", 0.9964, 0.4934, 0.6021], ["Ga", 0.1741, 0.8384, 0.6052], ["Ga", 0.0032, 0.0004, 0.6021], ["Ga", 0.1704, 0.3352, 0.6055], ["Ga", 0.3381, 0.67, 0.6034], ["Ga", 0.3375, 0.1693, 0.6023], ["Ga", 0.5043, 0.5103, 0.6034], ["Ga", 0.6682, 0.8371, 0.5996], ["Ga", 0.5081, 0.0004, 0.6021], ["Ga", 0.6714, 0.3393, 0.6028], ["Ga", 0.8407, 0.673, 0.5996], ["Ga", 0.8408, 0.1671, 0.6013], ["N", 0.1652, 0.6661, 0.591], ["N", 0.3404, 0.0042, 0.5896], ["N", 0.1711, 0.1694, 0.59], ["N", 0.3352, 0.5011, 0.5898], ["N", 0.5006, 0.8324, 0.5869], ["N", 0.503, 0.3391, 0.5903], ["N", 0.6702, 0.6687, 0.5882], ["N", 0.8387, 0.0022, 0.5871], ["N", 0.6732, 0.1735, 0.5898], ["N", 0.8348, 0.5025, 0.588], ["N", 0.0101, 0.8374, 0.5883], ["N", 0.0063, 0.3343, 0.5887], ["Ga", 0.1666, 0.6671, 0.548], ["Ga", 0.3339, 0.0001, 0.5473], ["Ga", 0.1671, 0.1675, 0.5475], ["Ga", 0.3331, 0.5, 0.5476], ["Ga", 0.4994, 0.8327, 0.546], ["Ga", 0.5004, 0.3343, 0.5474], ["Ga", 0.6664, 0.6664, 0.5464], ["Ga", 0.8343, 0.0004, 0.5461], ["Ga", 0.6674, 0.1675, 0.5472], ["Ga", 0.8335, 0.4999, 0.5463], ["Ga", 0.0024, 0.8345, 0.5467], ["Ga", 0.0015, 0.3335, 0.5469], ["N", 0.0, 0.5, 0.5332], ["N", 0.1667, 0.8333, 0.5332], ["N", 0.0, 0.0, 0.5332], ["N", 0.1667, 0.3333, 0.5332], ["N", 0.3333, 0.6667, 0.5332], ["N", 0.3333, 0.1667, 0.5332], ["N", 0.5, 0.5, 0.5332], ["N", 0.6667, 0.8333, 0.5332], ["N", 0.5, 0.0, 0.5332], ["N", 0.6667, 0.3333, 0.5332], ["N", 0.8333, 0.6667, 0.5332], ["N", 0.8333, 0.1667, 0.5332], ["Ga", 0.0, 0.5, 0.4912], ["Ga", 0.1667, 0.8333, 0.4912], ["Ga", 0.0, 0.0, 0.4912], ["Ga", 0.1667, 0.3333, 0.4912], ["Ga", 0.3333, 0.6667, 0.4912], ["Ga", 0.3333, 0.1667, 0.4912], ["Ga", 0.5, 0.5, 0.4912], ["Ga", 0.6667, 0.8333, 0.4912], ["Ga", 0.5, 0.0, 0.4912], ["Ga", 0.6667, 0.3333, 0.4912], ["Ga", 0.8333, 0.6667, 0.4912], ["Ga", 0.8333, 0.1667, 0.4912], ["N", 0.1667, 0.6667, 0.4774], ["N", 0.3333, 1.0, 0.4774], ["N", 0.1667, 0.1667, 0.4774], ["N", 0.3333, 0.5, 0.4774], ["N", 0.5, 0.8333, 0.4774], ["N", 0.5, 0.3333, 0.4774], ["N", 0.6667, 0.6667, 0.4774], ["N", 0.8333, 1.0, 0.4774], ["N", 0.6667, 0.1667, 0.4774], ["N", 0.8333, 0.5, 0.4774], ["N", 0.0, 0.8333, 0.4774], ["N", 1.0, 0.3333, 0.4774], ["Ga", 0.1667, 0.6667, 0.4354], ["Ga", 0.3333, 1.0, 0.4354], ["Ga", 0.1667, 0.1667, 0.4354], ["Ga", 0.3333, 0.5, 0.4354], ["Ga", 0.5, 0.8333, 0.4354], ["Ga", 0.5, 0.3333, 0.4354], ["Ga", 0.6667, 0.6667, 0.4354], ["Ga", 0.8333, 1.0, 0.4354], ["Ga", 0.6667, 0.1667, 0.4354], ["Ga", 0.8333, 0.5, 0.4354], ["Ga", 0.0, 0.8333, 0.4354], ["Ga", 1.0, 0.3333, 0.4354], ["N", 0.0, 0.5, 0.4216], ["N", 0.1667, 0.8333, 0.4216], ["N", 0.0, 0.0, 0.4216], ["N", 0.1667, 0.3333, 0.4216], ["N", 0.3333, 0.6667, 0.4216], ["N", 0.3333, 0.1667, 0.4216], ["N", 0.5, 0.5, 0.4216], ["N", 0.6667, 0.8333, 0.4216], ["N", 0.5, 0.0, 0.4216], ["N", 0.6667, 0.3333, 0.4216], ["N", 0.8333, 0.6667, 0.4216], ["N", 0.8333, 0.1667, 0.4216], ["Ga", 0.0, 0.5, 0.3796], ["Ga", 0.1667, 0.8333, 0.3796], ["Ga", 0.0, 0.0, 0.3796], ["Ga", 0.1667, 0.3333, 0.3796], ["Ga", 0.3333, 0.6667, 0.3796], ["Ga", 0.3333, 0.1667, 0.3796], ["Ga", 0.5, 0.5, 0.3796], ["Ga", 0.6667, 0.8333, 0.3796], ["Ga", 0.5, 0.0, 0.3796], ["Ga", 0.6667, 0.3333, 0.3796], ["Ga", 0.8333, 0.6667, 0.3796], ["Ga", 0.8333, 0.1667, 0.3796], ["N", 0.1667, 0.6667, 0.3658], ["N", 0.3333, 1.0, 0.3658], ["N", 0.1667, 0.1667, 0.3658], ["N", 0.3333, 0.5, 0.3658], ["N", 0.5, 0.8333, 0.3658], ["N", 0.5, 0.3333, 0.3658], ["N", 0.6667, 0.6667, 0.3658], ["N", 0.8333, 1.0, 0.3658], ["N", 0.6667, 0.1667, 0.3658], ["N", 0.8333, 0.5, 0.3658], ["N", 0.0, 0.8333, 0.3658], ["N", 1.0, 0.3333, 0.3658], ["H", 0.3333, 1.0, 0.3439], ["H", 0.1667, 0.1667, 0.3439], ["H", 0.3333, 0.5, 0.3439], ["H", 0.5, 0.8333, 0.3439], ["H", 0.6667, 0.6667, 0.3439], ["H", 0.6667, 0.1667, 0.3439], ["H", 0.8333, 0.5, 0.3439], ["H", 0.0, 0.8333, 0.3439], ["H", 1.0, 0.3333, 0.3439], ["Ga", 0.9958, 0.4928, 0.0011], ["Ga", 0.1615, 0.8305, 0.0012], ["Ga", 0.9997, 0.0009, 0.0002], ["Ga", 0.1599, 0.3299, 0.0018], ["Ga", 0.3329, 0.6667, 0.0008], ["Ga", 0.3305, 0.1688, 0.003], ["Ga", 0.4994, 0.503, 0.999], ["Ga", 0.6681, 0.8435, 0.9943], ["Ga", 0.4958, 0.0021, 0.0018], ["Ga", 0.6607, 0.3326, 0.0012], ["Ga", 0.8341, 0.668, 0.9977], ["Ga", 0.826, 0.1665, 0.0002], ["N", 0.1632, 0.6635, 0.014], ["N", 0.3267, 0.9982, 0.0145], ["N", 0.1625, 0.167, 0.0154], ["N", 0.3295, 0.4987, 0.0132], ["N", 0.5005, 0.8353, 0.0131], ["N", 0.4973, 0.3376, 0.0153], ["N", 0.6682, 0.6737, 0.0106], ["N", 0.8325, 0.0018, 0.0128], ["N", 0.6608, 0.1661, 0.0149], ["N", 0.8308, 0.4999, 0.0131], ["N", 0.9972, 0.8327, 0.0138], ["N", 0.9956, 0.3303, 0.015], ["Ga", 0.1664, 0.6662, 0.0559], ["Ga", 0.3325, 0.9995, 0.0564], ["Ga", 0.1656, 0.1664, 0.0566], ["Ga", 0.3334, 0.4997, 0.0556], ["Ga", 0.5015, 0.8337, 0.0552], ["Ga", 0.5001, 0.3346, 0.0563], ["Ga", 0.6674, 0.6687, 0.054], ["Ga", 0.8327, 0.9996, 0.0549], ["Ga", 0.6663, 0.1668, 0.0563], ["Ga", 0.833, 0.5006, 0.0554], ["Ga", 0.9993, 0.8332, 0.0557], ["Ga", 0.9993, 0.3327, 0.0564], ["N", 0.0, 0.5, 0.0695], ["N", 0.1667, 0.8333, 0.0695], ["N", 0.0, 0.0, 0.0695], ["N", 0.1667, 0.3333, 0.0695], ["N", 0.3333, 0.6667, 0.0695], ["N", 0.3333, 0.1667, 0.0695], ["N", 0.5, 0.5, 0.0695], ["N", 0.6667, 0.8333, 0.0695], ["N", 0.5, 0.0, 0.0695], ["N", 0.6667, 0.3333, 0.0695], ["N", 0.8333, 0.6667, 0.0695], ["N", 0.8333, 0.1667, 0.0695], ["Ga", 0.0, 0.5, 0.1116], ["Ga", 0.1667, 0.8333, 0.1116], ["Ga", 0.0, 0.0, 0.1116], ["Ga", 0.1667, 0.3333, 0.1116], ["Ga", 0.3333, 0.6667, 0.1116], ["Ga", 0.3333, 0.1667, 0.1116], ["Ga", 0.5, 0.5, 0.1116], ["Ga", 0.6667, 0.8333, 0.1116], ["Ga", 0.5, 0.0, 0.1116], ["Ga", 0.6667, 0.3333, 0.1116], ["Ga", 0.8333, 0.6667, 0.1116], ["Ga", 0.8333, 0.1667, 0.1116], ["N", 0.1667, 0.6667, 0.1253], ["N", 0.3333, 1.0, 0.1253], ["N", 0.1667, 0.1667, 0.1253], ["N", 0.3333, 0.5, 0.1253], ["N", 0.5, 0.8333, 0.1253], ["N", 0.5, 0.3333, 0.1253], ["N", 0.6667, 0.6667, 0.1253], ["N", 0.8333, 1.0, 0.1253], ["N", 0.6667, 0.1667, 0.1253], ["N", 0.8333, 0.5, 0.1253], ["N", 0.0, 0.8333, 0.1253], ["N", 1.0, 0.3333, 0.1253], ["Ga", 0.1667, 0.6667, 0.1674], ["Ga", 0.3333, 1.0, 0.1674], ["Ga", 0.1667, 0.1667, 0.1674], ["Ga", 0.3333, 0.5, 0.1674], ["Ga", 0.5, 0.8333, 0.1674], ["Ga", 0.5, 0.3333, 0.1674], ["Ga", 0.6667, 0.6667, 0.1674], ["Ga", 0.8333, 1.0, 0.1674], ["Ga", 0.6667, 0.1667, 0.1674], ["Ga", 0.8333, 0.5, 0.1674], ["Ga", 0.0, 0.8333, 0.1674], ["Ga", 1.0, 0.3333, 0.1674], ["N", 0.0, 0.5, 0.1811], ["N", 0.1667, 0.8333, 0.1811], ["N", 0.0, 0.0, 0.1811], ["N", 0.1667, 0.3333, 0.1811], ["N", 0.3333, 0.6667, 0.1811], ["N", 0.3333, 0.1667, 0.1811], ["N", 0.5, 0.5, 0.1811], ["N", 0.6667, 0.8333, 0.1811], ["N", 0.5, 0.0, 0.1811], ["N", 0.6667, 0.3333, 0.1811], ["N", 0.8333, 0.6667, 0.1811], ["N", 0.8333, 0.1667, 0.1811], ["Ga", 0.0, 0.5, 0.2232], ["Ga", 0.1667, 0.8333, 0.2232], ["Ga", 0.0, 0.0, 0.2232], ["Ga", 0.1667, 0.3333, 0.2232], ["Ga", 0.3333, 0.6667, 0.2232], ["Ga", 0.3333, 0.1667, 0.2232], ["Ga", 0.5, 0.5, 0.2232], ["Ga", 0.6667, 0.8333, 0.2232], ["Ga", 0.5, 0.0, 0.2232], ["Ga", 0.6667, 0.3333, 0.2232], ["Ga", 0.8333, 0.6667, 0.2232], ["Ga", 0.8333, 0.1667, 0.2232], ["N", 0.1667, 0.6667, 0.2369], ["N", 0.3333, 1.0, 0.2369], ["N", 0.1667, 0.1667, 0.2369], ["N", 0.3333, 0.5, 0.2369], ["N", 0.5, 0.8333, 0.2369], ["N", 0.5, 0.3333, 0.2369], ["N", 0.6667, 0.6667, 0.2369], ["N", 0.8333, 1.0, 0.2369], ["N", 0.6667, 0.1667, 0.2369], ["N", 0.8333, 0.5, 0.2369], ["N", 0.0, 0.8333, 0.2369], ["N", 1.0, 0.3333, 0.2369], ["H", 0.3333, 1.0, 0.2588], ["H", 0.1667, 0.1667, 0.2588], ["H", 0.3333, 0.5, 0.2588], ["H", 0.5, 0.8333, 0.2588], ["H", 0.6667, 0.6667, 0.2588], ["H", 0.6667, 0.1667, 0.2588], ["H", 0.8333, 0.5, 0.2588], ["H", 0.0, 0.8333, 0.2588], ["H", 1.0, 0.3333, 0.2588], ["O", 0.3321, 0.8116, 0.9123], ["Al", 0.383, 0.3479, 0.7191], ["O", 0.8973, 0.9014, 0.8852], ["O", 0.8906, 0.3018, 0.7386], ["O", 0.9931, 0.0458, 0.7244], ["O", 0.1648, 0.7963, 0.9602], ["Al", 0.3302, 0.2225, 0.7686], ["Al", 0.174, 0.1798, 0.9458], ["Al", 0.4032, 0.7386, 0.795], ["O", 0.126, 0.3052, 0.9604], ["Al", 0.5354, 0.7909, 0.718], ["Al", 0.2688, 0.628, 0.8547], ["Dy", 0.6415, 0.9542, 0.8477], ["O", 0.5804, 0.1678, 0.7325], ["O", 0.1216, 0.4508, 0.8512], ["Al", 0.2858, 0.0271, 0.6654], ["Al", 0.9751, 0.082, 0.8921], ["Al", 0.453, 0.7837, 0.8923], ["O", 0.6849, 0.2231, 0.7841], ["Al", 0.825, 0.2245, 0.8015], ["Al", 0.1404, 0.4285, 0.8145], ["Al", 0.9458, 0.459, 0.718], ["Al", 0.8394, 0.6119, 0.809], ["O", 0.0049, 0.3752, 0.689], ["O", 0.8271, 0.466, 0.8274], ["Dy", 0.7197, 0.8637, 0.7833], ["Al", 0.4669, 0.3313, 0.9452], ["O", 0.507, 0.5065, 0.6447], ["O", 0.5512, 0.2512, 0.8525], ["O", 0.8891, 0.1264, 0.9175], ["O", 0.502, 0.6708, 0.7792], ["O", 0.0162, 0.1954, 0.8632], ["O", 0.5336, 0.9739, 0.6394], ["O", 0.0191, 0.6761, 0.9112], ["Dy", 0.9974, 0.87, 0.9247], ["O", 0.729, 0.6307, 0.7808], ["O", 0.8123, 0.2002, 0.9624], ["Al", 0.1532, 0.0345, 0.7321], ["O", 0.3619, 0.1863, 0.6448], ["Al", 0.5794, 0.1646, 0.9403], ["O", 0.4823, 0.4888, 0.9597], ["O", 0.9189, 0.4363, 0.6395], ["O", 0.9899, 0.3721, 0.7945], ["O", 0.295, 0.2239, 0.8469], ["Al", 0.7283, 0.3123, 0.85], ["Al", 0.8489, 0.6344, 0.7521], ["O", 0.8742, 0.4032, 0.8752], ["Dy", 0.2991, 0.4977, 0.9305], ["Al", 0.1373, 0.7431, 0.7629], ["O", 0.7125, 0.1519, 0.6825], ["Dy", 0.0252, 0.2178, 0.7595], ["O", 0.1835, 0.8938, 0.7417], ["Al", 0.8361, 0.5262, 0.6553], ["O", 0.4027, 0.9988, 0.6846], ["O", 0.4268, 0.4049, 0.7567], ["Dy", 0.1026, 0.7669, 0.6995], ["O", 0.6829, 0.8878, 0.9563], ["O", 0.1546, 0.0058, 0.6901], ["O", 0.8503, 0.1509, 0.641], ["O", 0.5522, 0.909, 0.8017], ["O", 0.2897, 0.5996, 0.8171], ["Al", 0.533, 0.531, 0.7832], ["Al", 0.7109, 0.9979, 0.9267], ["O", 0.524, 0.4469, 0.8143], ["O", 0.8952, 0.6994, 0.8437], ["O", 0.2922, 0.792, 0.7807], ["O", 0.0753, 0.6151, 0.7352], ["O", 0.9098, 0.5532, 0.6891], ["Al", 0.1796, 0.7812, 0.8928], ["O", 0.1899, 0.9386, 0.8948], ["O", 0.8551, 0.6817, 0.6398], ["O", 0.9107, 0.7713, 0.728], ["Al", 0.9476, 0.574, 0.8574], ["Dy", 0.2372, 0.5113, 0.6774], ["O", 0.4654, 0.0012, 0.9617], ["Dy", 0.3292, 0.1622, 0.8891], ["O", 0.4971, 0.9086, 0.7354], ["Al", 0.7318, 0.2901, 0.7493], ["O", 0.6943, 0.8475, 0.6382], ["Al", 0.1261, 0.1709, 0.8337], ["O", 0.5169, 0.4099, 0.6924], ["Al", 0.866, 0.2861, 0.6645], ["Al", 0.8396, 0.8743, 0.7135], ["O", 0.6662, 0.3787, 0.6442], ["Al", 0.832, 0.8346, 0.655], ["Al", 0.0053, 0.346, 0.8774], ["O", 0.229, 0.3309, 0.7049], ["O", 0.2577, 0.7153, 0.6883], ["Al", 0.6953, 0.9946, 0.6601], ["O", 0.3269, 0.3239, 0.9208], ["O", 0.1508, 0.1164, 0.7666], ["O", 0.0313, 0.994, 0.8304], ["O", 0.3363, 0.1778, 0.7311], ["O", 0.8369, 0.9701, 0.6812], ["O", 0.613, 0.3105, 0.9632], ["O", 0.6349, 0.0935, 0.9151], ["Al", 0.4503, 0.2773, 0.8264], ["O", 0.4063, 0.1708, 0.7946], ["O", 0.3408, 0.6823, 0.9607], ["Al", 0.0058, 0.6305, 0.9476], ["O", 0.7426, 0.8445, 0.8311], ["O", 0.8847, 0.6796, 0.9591], ["O", 0.7648, 0.1826, 0.8376], ["O", 0.4567, 0.6177, 0.7027], ["O", 0.498, 0.2336, 0.9183], ["O", 0.1339, 0.6789, 0.8614], ["Al", 0.5682, 0.5893, 0.6806], ["Al", 0.39, 0.8388, 0.6632], ["O", 0.1642, 0.3316, 0.6447], ["O", 0.0723, 0.3937, 0.9122], ["Dy", 0.0593, 0.1471, 0.6768], ["O", 0.6952, 0.8331, 0.7354], ["O", 0.4179, 0.8105, 0.8564], ["O", 0.0378, 0.0148, 0.9615], ["O", 0.3506, 0.6801, 0.6422], ["O", 0.8468, 0.0898, 0.7858], ["O", 0.9975, 0.9751, 0.641], ["O", 0.3464, 0.6014, 0.8882], ["O", 0.7891, 0.4647, 0.7404], ["O", 0.0012, 0.4802, 0.9603], ["O", 0.9739, 0.679, 0.782], ["Dy", 0.4726, 0.0265, 0.7711], ["Al", 0.3371, 0.8335, 0.9496], ["O", 0.1669, 0.2916, 0.8053], ["Al", 0.9666, 0.2965, 0.9423], ["O", 0.5557, 0.884, 0.6853], ["Al", 0.8941, 0.8609, 0.8481], ["Al", 0.5556, 0.046, 0.7054], ["O", 0.7407, 0.7168, 0.6845], ["O", 0.2209, 0.8711, 0.6444], ["Al", 0.5027, 0.3492, 0.6566], ["O", 0.1172, 0.1027, 0.9115], ["O", 0.6313, 0.8777, 0.8954], ["O", 0.32, 0.1888, 0.9642]]}, "structure_after_r2scan": {"lattice_angstrom": [[9.567, 5.524, 0.0], [-9.567, 5.524, 0.0], [0.0, 0.0, 46.549]], "sites_fractional": [["Ga", 0.9948, 0.4924, 0.6023], ["Ga", 0.1729, 0.8368, 0.6051], ["Ga", 0.0017, 0.9989, 0.6023], ["Ga", 0.1693, 0.3341, 0.6058], ["Ga", 0.3369, 0.6688, 0.6035], ["Ga", 0.336, 0.1678, 0.6024], ["Ga", 0.5028, 0.5088, 0.6037], ["Ga", 0.6666, 0.836, 0.5997], ["Ga", 0.5066, 0.9992, 0.6023], ["Ga", 0.6701, 0.3384, 0.603], ["Ga", 0.8396, 0.6721, 0.5998], ["Ga", 0.8398, 0.1661, 0.6017], ["N", 0.164, 0.6649, 0.5909], ["N", 0.3392, 0.0032, 0.5896], ["N", 0.17, 0.1681, 0.5901], ["N", 0.3343, 0.5, 0.5899], ["N", 0.4994, 0.8318, 0.5869], ["N", 0.5018, 0.3378, 0.5904], ["N", 0.669, 0.6677, 0.5883], ["N", 0.8376, 0.0014, 0.5872], ["N", 0.6722, 0.1726, 0.5899], ["N", 0.8334, 0.5015, 0.5881], ["N", 0.009, 0.8363, 0.5883], ["N", 0.0051, 0.3335, 0.5889], ["Ga", 0.1663, 0.6668, 0.5481], ["Ga", 0.3338, 0.0, 0.5474], ["Ga", 0.1669, 0.1674, 0.5477], ["Ga", 0.333, 0.4998, 0.5478], ["Ga", 0.4993, 0.8327, 0.5462], ["Ga", 0.5002, 0.3343, 0.5475], ["Ga", 0.6663, 0.6663, 0.5466], ["Ga", 0.8343, 0.0005, 0.5462], ["Ga", 0.6674, 0.1674, 0.5474], ["Ga", 0.8334, 0.4999, 0.5465], ["Ga", 0.0023, 0.8344, 0.5468], ["Ga", 0.0014, 0.3334, 0.5471], ["N", 0.0, 0.5, 0.5332], ["N", 0.1667, 0.8333, 0.5332], ["N", 0.0, 0.0, 0.5332], ["N", 0.1667, 0.3333, 0.5332], ["N", 0.3333, 0.6667, 0.5332], ["N", 0.3333, 0.1667, 0.5332], ["N", 0.5, 0.5, 0.5332], ["N", 0.6667, 0.8333, 0.5332], ["N", 0.5, 0.0, 0.5332], ["N", 0.6667, 0.3333, 0.5332], ["N", 0.8333, 0.6667, 0.5332], ["N", 0.8333, 0.1667, 0.5332], ["Ga", 0.0, 0.5, 0.4912], ["Ga", 0.1667, 0.8333, 0.4912], ["Ga", 0.0, 0.0, 0.4912], ["Ga", 0.1667, 0.3333, 0.4912], ["Ga", 0.3333, 0.6667, 0.4912], ["Ga", 0.3333, 0.1667, 0.4912], ["Ga", 0.5, 0.5, 0.4912], ["Ga", 0.6667, 0.8333, 0.4912], ["Ga", 0.5, 0.0, 0.4912], ["Ga", 0.6667, 0.3333, 0.4912], ["Ga", 0.8333, 0.6667, 0.4912], ["Ga", 0.8333, 0.1667, 0.4912], ["N", 0.1667, 0.6667, 0.4774], ["N", 0.3333, 1.0, 0.4774], ["N", 0.1667, 0.1667, 0.4774], ["N", 0.3333, 0.5, 0.4774], ["N", 0.5, 0.8333, 0.4774], ["N", 0.5, 0.3333, 0.4774], ["N", 0.6667, 0.6667, 0.4774], ["N", 0.8333, 1.0, 0.4774], ["N", 0.6667, 0.1667, 0.4774], ["N", 0.8333, 0.5, 0.4774], ["N", 0.0, 0.8333, 0.4774], ["N", 1.0, 0.3333, 0.4774], ["Ga", 0.1667, 0.6667, 0.4354], ["Ga", 0.3333, 1.0, 0.4354], ["Ga", 0.1667, 0.1667, 0.4354], ["Ga", 0.3333, 0.5, 0.4354], ["Ga", 0.5, 0.8333, 0.4354], ["Ga", 0.5, 0.3333, 0.4354], ["Ga", 0.6667, 0.6667, 0.4354], ["Ga", 0.8333, 1.0, 0.4354], ["Ga", 0.6667, 0.1667, 0.4354], ["Ga", 0.8333, 0.5, 0.4354], ["Ga", 0.0, 0.8333, 0.4354], ["Ga", 1.0, 0.3333, 0.4354], ["N", 0.0, 0.5, 0.4216], ["N", 0.1667, 0.8333, 0.4216], ["N", 0.0, 0.0, 0.4216], ["N", 0.1667, 0.3333, 0.4216], ["N", 0.3333, 0.6667, 0.4216], ["N", 0.3333, 0.1667, 0.4216], ["N", 0.5, 0.5, 0.4216], ["N", 0.6667, 0.8333, 0.4216], ["N", 0.5, 0.0, 0.4216], ["N", 0.6667, 0.3333, 0.4216], ["N", 0.8333, 0.6667, 0.4216], ["N", 0.8333, 0.1667, 0.4216], ["Ga", 0.0, 0.5, 0.3796], ["Ga", 0.1667, 0.8333, 0.3796], ["Ga", 0.0, 0.0, 0.3796], ["Ga", 0.1667, 0.3333, 0.3796], ["Ga", 0.3333, 0.6667, 0.3796], ["Ga", 0.3333, 0.1667, 0.3796], ["Ga", 0.5, 0.5, 0.3796], ["Ga", 0.6667, 0.8333, 0.3796], ["Ga", 0.5, 0.0, 0.3796], ["Ga", 0.6667, 0.3333, 0.3796], ["Ga", 0.8333, 0.6667, 0.3796], ["Ga", 0.8333, 0.1667, 0.3796], ["N", 0.1667, 0.6667, 0.3658], ["N", 0.3333, 1.0, 0.3658], ["N", 0.1667, 0.1667, 0.3658], ["N", 0.3333, 0.5, 0.3658], ["N", 0.5, 0.8333, 0.3658], ["N", 0.5, 0.3333, 0.3658], ["N", 0.6667, 0.6667, 0.3658], ["N", 0.8333, 1.0, 0.3658], ["N", 0.6667, 0.1667, 0.3658], ["N", 0.8333, 0.5, 0.3658], ["N", 0.0, 0.8333, 0.3658], ["N", 1.0, 0.3333, 0.3658], ["H", 0.3333, 1.0, 0.3439], ["H", 0.1667, 0.1667, 0.3439], ["H", 0.3333, 0.5, 0.3439], ["H", 0.5, 0.8333, 0.3439], ["H", 0.6667, 0.6667, 0.3439], ["H", 0.6667, 0.1667, 0.3439], ["H", 0.8333, 0.5, 0.3439], ["H", 0.0, 0.8333, 0.3439], ["H", 1.0, 0.3333, 0.3439], ["Ga", 0.9969, 0.4917, 0.001], ["Ga", 0.1622, 0.8295, 0.0008], ["Ga", 0.0, 0.9987, 1.0], ["Ga", 0.1599, 0.3276, 0.0018], ["Ga", 0.3329, 0.6648, 0.0008], ["Ga", 0.3311, 0.1675, 0.003], ["Ga", 0.4995, 0.5011, 0.9986], ["Ga", 0.6677, 0.8415, 0.9946], ["Ga", 0.4961, 0.0002, 0.0013], ["Ga", 0.6608, 0.3303, 0.001], ["Ga", 0.8345, 0.6661, 0.9977], ["Ga", 0.8265, 0.1653, 0.0004], ["N", 0.1639, 0.663, 0.0141], ["N", 0.3275, 0.997, 0.0143], ["N", 0.163, 0.1653, 0.0153], ["N", 0.3297, 0.4968, 0.0131], ["N", 0.5002, 0.8337, 0.0131], ["N", 0.498, 0.3364, 0.0152], ["N", 0.6683, 0.6719, 0.0106], ["N", 0.833, 0.0003, 0.0127], ["N", 0.6605, 0.1641, 0.0148], ["N", 0.831, 0.4978, 0.013], ["N", 0.9979, 0.831, 0.0138], ["N", 0.9964, 0.3291, 0.015], ["Ga", 0.1664, 0.6661, 0.0559], ["Ga", 0.3325, 0.9993, 0.0562], ["Ga", 0.1656, 0.1662, 0.0565], ["Ga", 0.3333, 0.4994, 0.0555], ["Ga", 0.5014, 0.8337, 0.0552], ["Ga", 0.5002, 0.3346, 0.0562], ["Ga", 0.6675, 0.6684, 0.0539], ["Ga", 0.8328, 0.9995, 0.0548], ["Ga", 0.666, 0.1665, 0.0562], ["Ga", 0.8329, 0.5002, 0.0553], ["Ga", 0.9995, 0.833, 0.0556], ["Ga", 0.9994, 0.3327, 0.0564], ["N", 0.0, 0.5, 0.0695], ["N", 0.1667, 0.8333, 0.0695], ["N", 0.0, 0.0, 0.0695], ["N", 0.1667, 0.3333, 0.0695], ["N", 0.3333, 0.6667, 0.0695], ["N", 0.3333, 0.1667, 0.0695], ["N", 0.5, 0.5, 0.0695], ["N", 0.6667, 0.8333, 0.0695], ["N", 0.5, 0.0, 0.0695], ["N", 0.6667, 0.3333, 0.0695], ["N", 0.8333, 0.6667, 0.0695], ["N", 0.8333, 0.1667, 0.0695], ["Ga", 0.0, 0.5, 0.1116], ["Ga", 0.1667, 0.8333, 0.1116], ["Ga", 0.0, 0.0, 0.1116], ["Ga", 0.1667, 0.3333, 0.1116], ["Ga", 0.3333, 0.6667, 0.1116], ["Ga", 0.3333, 0.1667, 0.1116], ["Ga", 0.5, 0.5, 0.1116], ["Ga", 0.6667, 0.8333, 0.1116], ["Ga", 0.5, 0.0, 0.1116], ["Ga", 0.6667, 0.3333, 0.1116], ["Ga", 0.8333, 0.6667, 0.1116], ["Ga", 0.8333, 0.1667, 0.1116], ["N", 0.1667, 0.6667, 0.1253], ["N", 0.3333, 1.0, 0.1253], ["N", 0.1667, 0.1667, 0.1253], ["N", 0.3333, 0.5, 0.1253], ["N", 0.5, 0.8333, 0.1253], ["N", 0.5, 0.3333, 0.1253], ["N", 0.6667, 0.6667, 0.1253], ["N", 0.8333, 1.0, 0.1253], ["N", 0.6667, 0.1667, 0.1253], ["N", 0.8333, 0.5, 0.1253], ["N", 0.0, 0.8333, 0.1253], ["N", 1.0, 0.3333, 0.1253], ["Ga", 0.1667, 0.6667, 0.1674], ["Ga", 0.3333, 1.0, 0.1674], ["Ga", 0.1667, 0.1667, 0.1674], ["Ga", 0.3333, 0.5, 0.1674], ["Ga", 0.5, 0.8333, 0.1674], ["Ga", 0.5, 0.3333, 0.1674], ["Ga", 0.6667, 0.6667, 0.1674], ["Ga", 0.8333, 1.0, 0.1674], ["Ga", 0.6667, 0.1667, 0.1674], ["Ga", 0.8333, 0.5, 0.1674], ["Ga", 0.0, 0.8333, 0.1674], ["Ga", 1.0, 0.3333, 0.1674], ["N", 0.0, 0.5, 0.1811], ["N", 0.1667, 0.8333, 0.1811], ["N", 0.0, 0.0, 0.1811], ["N", 0.1667, 0.3333, 0.1811], ["N", 0.3333, 0.6667, 0.1811], ["N", 0.3333, 0.1667, 0.1811], ["N", 0.5, 0.5, 0.1811], ["N", 0.6667, 0.8333, 0.1811], ["N", 0.5, 0.0, 0.1811], ["N", 0.6667, 0.3333, 0.1811], ["N", 0.8333, 0.6667, 0.1811], ["N", 0.8333, 0.1667, 0.1811], ["Ga", 0.0, 0.5, 0.2232], ["Ga", 0.1667, 0.8333, 0.2232], ["Ga", 0.0, 0.0, 0.2232], ["Ga", 0.1667, 0.3333, 0.2232], ["Ga", 0.3333, 0.6667, 0.2232], ["Ga", 0.3333, 0.1667, 0.2232], ["Ga", 0.5, 0.5, 0.2232], ["Ga", 0.6667, 0.8333, 0.2232], ["Ga", 0.5, 0.0, 0.2232], ["Ga", 0.6667, 0.3333, 0.2232], ["Ga", 0.8333, 0.6667, 0.2232], ["Ga", 0.8333, 0.1667, 0.2232], ["N", 0.1667, 0.6667, 0.2369], ["N", 0.3333, 1.0, 0.2369], ["N", 0.1667, 0.1667, 0.2369], ["N", 0.3333, 0.5, 0.2369], ["N", 0.5, 0.8333, 0.2369], ["N", 0.5, 0.3333, 0.2369], ["N", 0.6667, 0.6667, 0.2369], ["N", 0.8333, 1.0, 0.2369], ["N", 0.6667, 0.1667, 0.2369], ["N", 0.8333, 0.5, 0.2369], ["N", 0.0, 0.8333, 0.2369], ["N", 1.0, 0.3333, 0.2369], ["H", 0.3333, 1.0, 0.2588], ["H", 0.1667, 0.1667, 0.2588], ["H", 0.3333, 0.5, 0.2588], ["H", 0.5, 0.8333, 0.2588], ["H", 0.6667, 0.6667, 0.2588], ["H", 0.6667, 0.1667, 0.2588], ["H", 0.8333, 0.5, 0.2588], ["H", 0.0, 0.8333, 0.2588], ["H", 1.0, 0.3333, 0.2588], ["O", 0.3312, 0.802, 0.9118], ["Al", 0.3762, 0.3421, 0.7196], ["O", 0.8966, 0.8935, 0.8855], ["O", 0.8841, 0.297, 0.7384], ["O", 0.9878, 0.0418, 0.7242], ["O", 0.1664, 0.7941, 0.9599], ["Al", 0.3213, 0.2157, 0.769], ["Al", 0.1738, 0.1744, 0.9456], ["Al", 0.3988, 0.7336, 0.7951], ["O", 0.1253, 0.2993, 0.9603], ["Al", 0.53, 0.7879, 0.7179], ["Al", 0.2654, 0.6181, 0.8541], ["Dy", 0.6409, 0.9472, 0.8474], ["O", 0.5742, 0.1642, 0.7326], ["O", 0.1175, 0.4419, 0.8508], ["Al", 0.281, 0.0235, 0.6655], ["Al", 0.9732, 0.074, 0.8923], ["Al", 0.4507, 0.772, 0.8916], ["O", 0.68, 0.2161, 0.784], ["Al", 0.82, 0.2164, 0.801], ["Al", 0.1353, 0.4205, 0.8139], ["Al", 0.9408, 0.4556, 0.7182], ["Al", 0.8334, 0.6056, 0.8088], ["O", 0.0011, 0.3738, 0.6891], ["O", 0.8223, 0.4599, 0.8271], ["Dy", 0.7137, 0.8567, 0.7832], ["Al", 0.4662, 0.3261, 0.9448], ["O", 0.5035, 0.5031, 0.6449], ["O", 0.548, 0.2459, 0.8524], ["O", 0.8886, 0.1152, 0.9186], ["O", 0.4966, 0.6648, 0.7794], ["O", 0.0106, 0.1869, 0.8634], ["O", 0.5303, 0.9717, 0.6396], ["O", 0.02, 0.6713, 0.9112], ["Dy", 0.0007, 0.8653, 0.9245], ["O", 0.7241, 0.6259, 0.7807], ["O", 0.8135, 0.1992, 0.9627], ["Al", 0.1463, 0.0277, 0.7323], ["O", 0.3585, 0.1832, 0.6449], ["Al", 0.5799, 0.1606, 0.9397], ["O", 0.4799, 0.4828, 0.9595], ["O", 0.9154, 0.4348, 0.6397], ["O", 0.9846, 0.3637, 0.7941], ["O", 0.2932, 0.2219, 0.8471], ["Al", 0.7249, 0.3058, 0.8496], ["Al", 0.8447, 0.631, 0.752], ["O", 0.8723, 0.3978, 0.8746], ["Dy", 0.296, 0.4914, 0.9303], ["Al", 0.1333, 0.7391, 0.7633], ["O", 0.708, 0.1497, 0.6826], ["Dy", 0.0194, 0.2112, 0.7588], ["O", 0.1789, 0.8884, 0.7418], ["Al", 0.8329, 0.5248, 0.6557], ["O", 0.3975, 0.9949, 0.6847], ["O", 0.4197, 0.3988, 0.7571], ["Dy", 0.101, 0.764, 0.6999], ["O", 0.678, 0.8822, 0.9565], ["O", 0.1492, 0.0011, 0.6901], ["O", 0.8472, 0.149, 0.6413], ["O", 0.5497, 0.9032, 0.8017], ["O", 0.2838, 0.5915, 0.8164], ["Al", 0.528, 0.5254, 0.7833], ["Al", 0.7076, 0.9891, 0.9264], ["O", 0.5219, 0.4434, 0.8146], ["O", 0.8936, 0.6934, 0.8433], ["O", 0.2889, 0.7894, 0.7811], ["O", 0.0713, 0.6113, 0.7354], ["O", 0.9065, 0.5515, 0.6893], ["Al", 0.1792, 0.7747, 0.8924], ["O", 0.1928, 0.9333, 0.8951], ["O", 0.8516, 0.6797, 0.6399], ["O", 0.9064, 0.7688, 0.7282], ["Al", 0.9457, 0.5678, 0.8566], ["Dy", 0.2329, 0.5069, 0.6777], ["O", 0.466, 0.9964, 0.961], ["Dy", 0.328, 0.1575, 0.8888], ["O", 0.4922, 0.9052, 0.7355], ["Al", 0.726, 0.286, 0.7493], ["O", 0.6907, 0.846, 0.6382], ["Al", 0.1239, 0.1656, 0.8338], ["O", 0.5101, 0.4055, 0.6927], ["Al", 0.8618, 0.2838, 0.6648], ["Al", 0.8338, 0.8694, 0.7136], ["O", 0.6631, 0.3775, 0.6443], ["Al", 0.8273, 0.8319, 0.6551], ["Al", 0.0015, 0.3389, 0.8771], ["O", 0.2222, 0.3257, 0.7055], ["O", 0.2545, 0.7112, 0.6883], ["Al", 0.6914, 0.9925, 0.6604], ["O", 0.3248, 0.3179, 0.9207], ["O", 0.1422, 0.1062, 0.7669], ["O", 0.0334, 0.9888, 0.8314], ["O", 0.3286, 0.1721, 0.7315], ["O", 0.8321, 0.9667, 0.6814], ["O", 0.6113, 0.3046, 0.9631], ["O", 0.6399, 0.0924, 0.9148], ["Al", 0.4477, 0.2737, 0.8265], ["O", 0.4009, 0.1663, 0.7948], ["O", 0.34, 0.6772, 0.9608], ["Al", 0.0072, 0.6274, 0.9476], ["O", 0.7432, 0.8399, 0.8311], ["O", 0.8864, 0.6766, 0.9592], ["O", 0.7606, 0.1756, 0.8373], ["O", 0.4514, 0.6147, 0.7027], ["O", 0.4984, 0.2297, 0.9178], ["O", 0.132, 0.6717, 0.8611], ["Al", 0.563, 0.5854, 0.6809], ["Al", 0.3859, 0.8359, 0.6633], ["O", 0.1621, 0.3291, 0.6449], ["O", 0.0688, 0.3844, 0.9119], ["Dy", 0.0546, 0.1429, 0.6772], ["O", 0.689, 0.8283, 0.7352], ["O", 0.4167, 0.7992, 0.8557], ["O", 0.0392, 0.0095, 0.9614], ["O", 0.3464, 0.6772, 0.6422], ["O", 0.8425, 0.0826, 0.7851], ["O", 0.9929, 0.9728, 0.6412], ["O", 0.3424, 0.5899, 0.8877], ["O", 0.7843, 0.461, 0.7405], ["O", 0.0056, 0.4794, 0.9606], ["O", 0.9687, 0.6742, 0.782], ["Dy", 0.4676, 0.0226, 0.7712], ["Al", 0.3376, 0.8281, 0.949], ["O", 0.1629, 0.2839, 0.8051], ["Al", 0.9656, 0.2872, 0.9421], ["O", 0.5516, 0.8819, 0.6854], ["Al", 0.8939, 0.8549, 0.8482], ["Al", 0.5506, 0.0427, 0.7056], ["O", 0.7357, 0.7131, 0.6846], ["O", 0.2186, 0.8686, 0.6443], ["Al", 0.4989, 0.3457, 0.657], ["O", 0.1174, 0.0968, 0.9112], ["O", 0.6285, 0.8696, 0.8952], ["O", 0.3198, 0.1847, 0.9641]]}, "definitions": "The barrier for holes is the channel's valence edge less the insulator's, and that for electrons is the insulator's conduction edge less the channel's. By our own rule, the glass's valence edge passes over one filled level for every 20 anions, which in oxides usually puts it 0.2 to 0.7 eV under the highest, and with nitrogen can put it further. Its conduction edge passes over up to as many empty levels that are spread over fewer than ten atoms.", "run_times": ["r²SCAN and HSE06 on the channel's crystal in our DFT code (4 atoms): 11 s on 16 vCPUs (Intel Xeon).", "melt, quench and vibrations of the glass with PET-MAD, 6 runs (115 atoms): 1,027 to 2,901 s each on 4 vCPUs (AMD EPYC, Intel Xeon).", "r²SCAN relaxation of the glass in our DFT code, 6 runs (115 atoms): 144 to 357 s each on 16 vCPUs (AMD EPYC, Intel Xeon).", "levels of the glass in our DFT code, once with HSE06 and twice with dielectric-dependent PBE0, 6 runs (115 atoms): 161 to 325 s each on 16 vCPUs (AMD EPYC, Intel Xeon).", "melt and quench of the insulator on the channel with PET-MAD, 10 runs (302 atoms): 867 to 1,705 s each on 16 vCPUs (AMD EPYC, Intel Xeon).", "r²SCAN relaxation of the stack in our DFT code, 10 runs (392 atoms): 361 to 684 s each on 16 vCPUs (AMD EPYC, Intel Xeon)."]}